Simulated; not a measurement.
{"material": "amorphous Mg₀.₅Si₀.₅O₁.₂₉N₀.₁₄ on monolayer WS₂", "family": "amorphous insulators on monolayer channels", "design": {"channel": "WS2", "host": "Si", "guest": "Mg", "share": 0.5, "nitrogen": 0.1}, "what": "one periodic stack of amorphous Mg₀.₅Si₀.₅O₁.₂₉N₀.₁₄ and monolayer WS₂, with two interfaces", "formula": "Mg28W12H8N8O76S24Si28", "method": "A stack is periodic, with one perfect trigonal prismatic sheet of 12 formula units between the two faces of a film of the insulator. The film was melted and quenched alone by the learned potential PET-MAD, with every mass set to 25 u, and four hydrogens on each face, which extra anions balance (two H₂O in an oxide). Restraints kept it within 21 Å, the anions apart, and each hydrogen on an anion near its face. That potential, with D3's dispersion, laid the sheet on the film and set the stack's height. Then r²SCAN+rVV10 relaxed its atoms for up to about eight steps at Γ, and r²SCAN at one other k-point lined up the sheet and the film's middle by the potentials at their atoms. The insulator's edges are medians over 6 cells of the glass alone, which PET-MAD quenched and r²SCAN relaxed. They are from PBE0 with 1/ε∞ of exact exchange, in one snapshot of PET-MAD's zero-point and 300 K vibrations. The sheet is cut from the 2H crystal, as r²SCAN+rVV10 relaxes that. Its edges are the free sheet's in HSE06, each moved as spin–orbit coupling moves r²SCAN's. The code is our DFT code, but for the crystal, the spin–orbit shifts and the glass's ε∞, which are VASP's.", "check_against_measurements": {"summary": "This method failed its check, against 20 barriers for holes by photoemission on MoS₂ and WS₂ of one or more layers. A change of insulator was 1.31 eV off (root mean square), where 0.5 was allowed and predicting no change gives 1.28. The values were 1.0 eV off, and the worst, one each of TiO₂ and ZnO, 2.5 eV. Three changes of channel on silica were 0.95 eV off, against 0.57. Six conduction edges by internal photoemission were from 0.4 eV too low to 1.4 eV too high. These figures are from before hydrogen was tethered to the anions in the melt. The channel's gap, which the barrier for electrons subtracts, is unchecked, as are the density, the permittivity and the bonds.", "properties": {}}, "caveats": ["The barriers rest on the dipoles of the film's faces, which the potential and the assumed amount of hydrogen set, and the standard errors leave that out. The potential feels no long-range field, and nothing keeps a film unpolarised. So a stack's barriers are for the film's middle, between faces whose own can differ by 2 eV. An insulator that is grown on a sheet may meet it quite differently, and its screening of the sheet's gap isn't included.", "A stack has a gap if r²SCAN gives it over 0.3 eV at its one k-point. The others are averaged in, and the mean is unsound if they are the majority.", "By our own rule, a cell is partly crystallised if its cations' strongest Bragg peak is over half a perfect crystal's. Glassy ones have 0.15 to 0.4 of it, and some lie between.", "The hybrid's gaps of these glasses can miss those of real films by about 2 eV either way. Silica's is 9.9 eV against a measured 8.9 (Afanas'ev and Stesmans, 2000).", "The quick quench leaves defects in some films, such as molecules of water, or silicon with under four anions."], "against_photoemission": "This very pair wasn't compared. In the check's SiO₂ on monolayer WS₂, the barrier for holes is 0.97 eV above one group's measured value. In the check's SiO₂ on multilayer WS₂, the insulator's conduction edge over the channel's valence edge is 0.59 eV above one group's measured value, and the barrier for holes is 0.85 eV above one group's measured value. Nitrogen moves the valence edge, and this design may miss by another amount.", "this_stack": {"electron_barrier_ev": 1.371, "hole_barrier_ev": 3.239, "r2scan_gap_at_one_k_point_ev": 1.59}, "mean_of_all_stacks": {"electron_barrier_ev": 1.965, "hole_barrier_ev": 2.645, "percent_with_a_gap": 87.5}, "partly_crystallised": false, "strongest_bragg_peak_of_the_cations": 0.175, "closest_pair_across_without_hydrogen": {"atoms": "S–O", "angstrom": 2.88}, "hydrogens_on_no_anion": 0, "oxygens_with_two_or_more_hydrogens": 0, "silicons_with_under_four_anions": 0, "quench_ps": 15.0, "structure_from_learned_potential": {"lattice_angstrom": [[10.97, 0.0, 0.0], [-5.485, 9.5, 0.0], [0.0, 0.0, 26.323]], "sites_fractional": [["W", 0.1837, 0.7006, 0.0669], ["S", 0.8511, 0.3673, 0.0074], ["S", 0.85, 0.3674, 0.126], ["W", 0.3504, 0.0337, 0.067], ["S", 0.017, 0.7004, 0.0075], ["S", 0.0161, 0.7006, 0.126], ["W", 0.1835, 0.1998, 0.0661], ["S", 0.8508, 0.8675, 0.0064], ["S", 0.8492, 0.8671, 0.125], ["W", 0.3493, 0.533, 0.0663], ["S", 0.0175, 0.2013, 0.0071], ["S", 0.0169, 0.2002, 0.1256], ["W", 0.5166, 0.8693, 0.0655], ["S", 0.1833, 0.5329, 0.008], ["S", 0.1844, 0.5345, 0.1262], ["W", 0.517, 0.3663, 0.0664], ["S", 0.1839, 0.0333, 0.0073], ["S", 0.1829, 0.0341, 0.1264], ["W", 0.6847, 0.7008, 0.0656], ["S", 0.3504, 0.3668, 0.007], ["S", 0.35, 0.3665, 0.1254], ["W", 0.8505, 0.0335, 0.0659], ["S", 0.5159, 0.6999, 0.0066], ["S", 0.5183, 0.704, 0.1231], ["W", 0.6835, 0.2003, 0.0664], ["S", 0.3485, 0.8669, 0.0071], ["S", 0.3505, 0.867, 0.126], ["W", 0.8497, 0.5335, 0.0665], ["S", 0.5165, 0.1997, 0.0072], ["S", 0.5178, 0.2011, 0.1261], ["W", 0.0163, 0.8674, 0.0665], ["S", 0.6832, 0.5326, 0.0067], ["S", 0.6831, 0.5348, 0.1254], ["W", 0.0173, 0.3675, 0.0669], ["S", 0.6842, 0.0348, 0.0065], ["S", 0.684, 0.0334, 0.1253], ["Si", 0.2055, 0.5432, 0.5774], ["O", 0.8026, 0.2904, 0.5251], ["N", 0.7666, 0.7619, 0.225], ["O", 0.9574, 0.7434, 0.7569], ["N", 0.0398, 0.0423, 0.4185], ["O", 0.3876, 0.3299, 0.5738], ["Si", 0.1377, 0.1059, 0.669], ["O", 0.6557, 0.7971, 0.3869], ["O", 0.1021, 0.7782, 0.3496], ["Mg", 0.3382, 0.4319, 0.4118], ["O", 0.9978, 0.7113, 0.4929], ["O", 0.2202, 0.9905, 0.5239], ["N", 0.2359, 0.5592, 0.6405], ["O", 0.6625, 0.5554, 0.7415], ["Mg", 0.6337, 0.0989, 0.4941], ["O", 0.8935, 0.1865, 0.7633], ["O", 0.4406, 0.6217, 0.4445], ["Si", 0.7814, 0.2081, 0.4064], ["O", 0.1778, 0.6672, 0.9112], ["Si", 0.1548, 0.8621, 0.2951], ["Si", 0.5925, 0.6558, 0.4233], ["O", 0.3287, 0.9917, 0.6133], ["Mg", 0.9754, 0.4958, 0.653], ["Si", 0.4014, 0.1558, 0.2987], ["Mg", 0.1976, 0.2748, 0.5623], ["N", 0.8347, 0.9168, 0.3149], ["Mg", 0.0428, 0.9077, 0.473], ["Mg", 0.9617, 0.2655, 0.5047], ["O", 0.8958, 0.537, 0.5717], ["O", 0.1269, 0.6344, 0.4197], ["O", 0.2411, 0.0296, 0.3164], ["Mg", 0.5496, 0.0072, 0.3541], ["Mg", 0.4483, 0.4276, 0.7335], ["Si", 0.3457, 0.994, 0.4828], ["O", 0.5023, 0.0821, 0.2916], ["Mg", 0.897, 0.8856, 0.612], ["Si", 0.7117, 0.7485, 0.5265], ["O", 0.2211, 0.5544, 0.322], ["Si", 0.8994, 0.8898, 0.2581], ["O", 0.8129, 0.1265, 0.4534], ["O", 0.6946, 0.2441, 0.7413], ["N", 0.2995, 0.4891, 0.7415], ["O", 0.7024, 0.5289, 0.8406], ["O", 0.7884, 0.9821, 0.6178], ["O", 0.7754, 0.1145, 0.3569], ["Mg", 0.2294, 0.0842, 0.3869], ["O", 0.5563, 0.8645, 0.3057], ["O", 0.0174, 0.5488, 0.8255], ["Mg", 0.8506, 0.9891, 0.3937], ["Si", 0.426, 0.1565, 0.711], ["O", 0.0591, 0.1891, 0.6833], ["O", 0.263, 0.8316, 0.2658], ["Si", 0.9772, 0.7755, 0.6974], ["O", 0.8304, 0.2682, 0.6563], ["Mg", 0.0887, 0.666, 0.7574], ["O", 0.1624, 0.6592, 0.5558], ["Mg", 0.3558, 0.8623, 0.6615], ["Si", 0.6643, 0.8826, 0.7776], ["O", 0.3658, 0.8384, 0.3725], ["Mg", 0.5044, 0.1541, 0.5803], ["Si", 0.21, 0.4073, 0.3054], ["O", 0.7543, 0.8416, 0.8125], ["N", 0.3712, 0.2169, 0.2455], ["O", 0.6143, 0.0587, 0.5704], ["Si", 0.6967, 0.5613, 0.6818], ["O", 0.8272, 0.7177, 0.6646], ["Si", 0.0279, 0.6824, 0.5492], ["O", 0.4578, 0.2403, 0.3526], ["O", 0.4912, 0.7526, 0.7868], ["O", 0.3022, 0.2485, 0.4393], ["O", 0.0939, 0.3838, 0.5617], ["O", 0.5925, 0.6451, 0.3065], ["O", 0.9844, 0.058, 0.2385], ["Mg", 0.3487, 0.7472, 0.306], ["O", 0.4571, 0.496, 0.8131], ["Mg", 0.924, 0.553, 0.4412], ["O", 0.4762, 0.2704, 0.7562], ["O", 0.2966, 0.1775, 0.6886], ["O", 0.0801, 0.1717, 0.508], ["Mg", 0.6559, 0.3658, 0.7966], ["O", 0.3871, 0.9989, 0.7223], ["Mg", 0.0822, 0.4543, 0.3812], ["Mg", 0.0778, 0.3179, 0.741], ["Si", 0.2135, 0.7946, 0.3962], ["O", 0.6389, 0.4696, 0.2656], ["O", 0.6226, 0.8317, 0.5399], ["Si", 0.1931, 0.9697, 0.5839], ["O", 0.6347, 0.3668, 0.5751], ["Mg", 0.4043, 0.8803, 0.7752], ["O", 0.0513, 0.2951, 0.3218], ["O", 0.2952, 0.7321, 0.7209], ["N", 0.547, 0.5077, 0.6491], ["Si", 0.6607, 0.8091, 0.3223], ["Mg", 0.5256, 0.4397, 0.3281], ["Si", 0.6366, 0.9351, 0.5916], ["O", 0.6169, 0.1641, 0.4153], ["O", 0.6336, 0.015, 0.7971], ["Si", 0.1765, 0.6466, 0.851], ["O", 0.5661, 0.5051, 0.4023], ["Mg", 0.5331, 0.2968, 0.433], ["O", 0.6232, 0.5974, 0.556], ["O", 0.0249, 0.8489, 0.2632], ["O", 0.7704, 0.2923, 0.8301], ["O", 0.2274, 0.3845, 0.2436], ["O", 0.0639, 0.4856, 0.7207], ["O", 0.4749, 0.1538, 0.4977], ["Mg", 0.7882, 0.695, 0.7958], ["Mg", 0.4531, 0.635, 0.6226], ["O", 0.4238, 0.9045, 0.4933], ["O", 0.4871, 0.5557, 0.2176], ["O", 0.1353, 0.0783, 0.6056], ["O", 0.0618, 0.7025, 0.6772], ["N", 0.2378, 0.9357, 0.4325], ["O", 0.3265, 0.3941, 0.3384], ["Si", 0.7675, 0.4125, 0.5341], ["O", 0.8863, 0.3767, 0.4045], ["Si", 0.7586, 0.1833, 0.7878], ["O", 0.506, 0.8334, 0.6287], ["Si", 0.6423, 0.61, 0.2482], ["Mg", 0.9023, 0.1223, 0.2969], ["Si", 0.233, 0.57, 0.7031], ["O", 0.2312, 0.7817, 0.8147], ["Si", 0.5422, 0.448, 0.5877], ["O", 0.7133, 0.7216, 0.4667], ["Mg", 0.8372, 0.0905, 0.6845], ["Mg", 0.1824, 0.1833, 0.2236], ["O", 0.8713, 0.8463, 0.5412], ["O", 0.0398, 0.9417, 0.6843], ["O", 0.7042, 0.9163, 0.7194], ["O", 0.7382, 0.4594, 0.4799], ["O", 0.1298, 0.3438, 0.433], ["O", 0.0563, 0.8125, 0.5891], ["O", 0.3588, 0.5927, 0.5537], ["Si", 0.3793, 0.5835, 0.7963], ["O", 0.772, 0.4605, 0.6756], ["Si", 0.1302, 0.1962, 0.4487], ["O", 0.2686, 0.5694, 0.84], ["O", 0.5466, 0.2102, 0.6631], ["Si", 0.7121, 0.2894, 0.682], ["Mg", 0.419, 0.7291, 0.4989], ["H", 0.4915, 0.63, 0.1966], ["H", 0.3276, 0.4474, 0.232], ["H", 0.4593, 0.2969, 0.2296], ["H", 0.4549, 0.0047, 0.2673], ["H", 0.9406, 0.4523, 0.8335], ["H", 0.7314, 0.5254, 0.8747], ["H", 0.5414, 0.524, 0.8341], ["H", 0.1208, 0.6994, 0.9281]]}, "structure_after_r2scan": {"lattice_angstrom": [[10.97, 0.0, 0.0], [-5.485, 9.5, 0.0], [0.0, 0.0, 26.323]], "sites_fractional": [["W", 0.1944, 0.7387, 0.0658], ["S", 0.8618, 0.4062, 0.0056], ["S", 0.8601, 0.4053, 0.125], ["W", 0.361, 0.0722, 0.0653], ["S", 0.0275, 0.7387, 0.0061], ["S", 0.0265, 0.7388, 0.1252], ["W", 0.1931, 0.2384, 0.0642], ["S", 0.8609, 0.9052, 0.0047], ["S", 0.8596, 0.9052, 0.1245], ["W", 0.3608, 0.5716, 0.0655], ["S", 0.0269, 0.2398, 0.0051], ["S", 0.0267, 0.2375, 0.1245], ["W", 0.5273, 0.9068, 0.0646], ["S", 0.1949, 0.5713, 0.0068], ["S", 0.1949, 0.5722, 0.1257], ["W", 0.5275, 0.4048, 0.0646], ["S", 0.1938, 0.0713, 0.0055], ["S", 0.1929, 0.0724, 0.1247], ["W", 0.6952, 0.7392, 0.0647], ["S", 0.3606, 0.4057, 0.0051], ["S", 0.3597, 0.4026, 0.1238], ["W", 0.8606, 0.0714, 0.0644], ["S", 0.5268, 0.7386, 0.0054], ["S", 0.5292, 0.7418, 0.1234], ["W", 0.6943, 0.2392, 0.0648], ["S", 0.3595, 0.9051, 0.0055], ["S", 0.3615, 0.9062, 0.1251], ["W", 0.8603, 0.5718, 0.0653], ["S", 0.527, 0.2378, 0.0051], ["S", 0.5283, 0.2393, 0.1247], ["W", 0.026, 0.9053, 0.0651], ["S", 0.6946, 0.5719, 0.005], ["S", 0.6933, 0.572, 0.1244], ["W", 0.0277, 0.4058, 0.0657], ["S", 0.694, 0.0727, 0.005], ["S", 0.6946, 0.0725, 0.1244], ["Si", 0.2086, 0.5358, 0.5798], ["O", 0.8018, 0.286, 0.5257], ["N", 0.7691, 0.7616, 0.2237], ["O", 0.9549, 0.7299, 0.757], ["N", 0.0338, 0.0301, 0.4215], ["O", 0.3851, 0.3246, 0.5739], ["Si", 0.1319, 0.0945, 0.6704], ["O", 0.6566, 0.7877, 0.387], ["O", 0.1025, 0.7724, 0.35], ["Mg", 0.3355, 0.4194, 0.4094], ["O", 0.008, 0.7024, 0.4972], ["O", 0.216, 0.9841, 0.5251], ["N", 0.2528, 0.5331, 0.6407], ["O", 0.6594, 0.5426, 0.744], ["Mg", 0.6314, 0.093, 0.4942], ["O", 0.8871, 0.1737, 0.7651], ["O", 0.4347, 0.6108, 0.4412], ["Si", 0.7796, 0.2003, 0.4074], ["O", 0.1515, 0.6561, 0.9082], ["Si", 0.1548, 0.8543, 0.2951], ["Si", 0.5879, 0.6438, 0.422], ["O", 0.327, 0.9855, 0.6137], ["Mg", 0.9645, 0.4794, 0.6512], ["Si", 0.403, 0.1479, 0.298], ["Mg", 0.1943, 0.2723, 0.565], ["N", 0.837, 0.9115, 0.3153], ["Mg", 0.0356, 0.8954, 0.4766], ["Mg", 0.9602, 0.2592, 0.5047], ["O", 0.8934, 0.5293, 0.576], ["O", 0.1278, 0.6266, 0.42], ["O", 0.244, 0.0221, 0.317], ["Mg", 0.5505, 0.9999, 0.3539], ["Mg", 0.4445, 0.4165, 0.7351], ["Si", 0.3406, 0.9844, 0.484], ["O", 0.5054, 0.0755, 0.2912], ["Mg", 0.8936, 0.8713, 0.6114], ["Si", 0.7067, 0.7382, 0.5267], ["O", 0.2244, 0.5481, 0.3228], ["Si", 0.9007, 0.8859, 0.2579], ["O", 0.8101, 0.1186, 0.4546], ["O", 0.687, 0.228, 0.7429], ["N", 0.2936, 0.4754, 0.7454], ["O", 0.7033, 0.5189, 0.8427], ["O", 0.7847, 0.9678, 0.6178], ["O", 0.775, 0.1084, 0.3576], ["Mg", 0.2144, 0.0636, 0.387], ["O", 0.5577, 0.8575, 0.3059], ["O", 0.0139, 0.5251, 0.8207], ["Mg", 0.8489, 0.9812, 0.3938], ["Si", 0.4204, 0.1443, 0.7122], ["O", 0.0519, 0.1755, 0.6854], ["O", 0.2605, 0.8208, 0.2658], ["Si", 0.9733, 0.7629, 0.6975], ["O", 0.822, 0.2519, 0.6573], ["Mg", 0.0861, 0.6493, 0.7537], ["O", 0.1612, 0.6561, 0.5693], ["Mg", 0.3553, 0.8533, 0.6599], ["Si", 0.6571, 0.8692, 0.7785], ["O", 0.366, 0.8319, 0.3728], ["Mg", 0.5032, 0.1451, 0.5804], ["Si", 0.2093, 0.4006, 0.3044], ["O", 0.7517, 0.8304, 0.8118], ["N", 0.3713, 0.2074, 0.2447], ["O", 0.6156, 0.0529, 0.5705], ["Si", 0.6926, 0.5469, 0.6841], ["O", 0.8218, 0.7036, 0.6659], ["Si", 0.0283, 0.6758, 0.5548], ["O", 0.4665, 0.2376, 0.3503], ["O", 0.4853, 0.7387, 0.7884], ["O", 0.2996, 0.236, 0.4375], ["O", 0.0885, 0.3808, 0.5622], ["O", 0.5962, 0.6397, 0.3057], ["O", 0.9859, 0.0546, 0.2388], ["Mg", 0.3502, 0.7406, 0.3058], ["O", 0.4538, 0.4844, 0.8165], ["Mg", 0.9275, 0.5458, 0.444], ["O", 0.4706, 0.2575, 0.7578], ["O", 0.29, 0.1643, 0.6905], ["O", 0.0826, 0.1696, 0.5094], ["Mg", 0.6488, 0.3539, 0.7987], ["O", 0.3814, 0.9859, 0.7224], ["Mg", 0.0804, 0.4456, 0.3807], ["Mg", 0.0712, 0.3063, 0.7425], ["Si", 0.2133, 0.7868, 0.3965], ["O", 0.6343, 0.4653, 0.2602], ["O", 0.6217, 0.8256, 0.5383], ["Si", 0.1912, 0.9657, 0.585], ["O", 0.6324, 0.3586, 0.5758], ["Mg", 0.3979, 0.8641, 0.7734], ["O", 0.0505, 0.29, 0.3214], ["O", 0.2945, 0.7178, 0.7174], ["N", 0.5431, 0.4905, 0.6518], ["Si", 0.6631, 0.803, 0.3222], ["Mg", 0.526, 0.4334, 0.3246], ["Si", 0.6349, 0.9264, 0.5905], ["O", 0.6146, 0.1552, 0.416], ["O", 0.6273, 0.0009, 0.799], ["Si", 0.1667, 0.6309, 0.8492], ["O", 0.5625, 0.4942, 0.4004], ["Mg", 0.5191, 0.2787, 0.4282], ["O", 0.6187, 0.5954, 0.562], ["O", 0.0264, 0.8453, 0.2636], ["O", 0.7618, 0.2779, 0.8317], ["O", 0.2262, 0.3795, 0.2424], ["O", 0.0636, 0.4721, 0.7158], ["O", 0.4709, 0.1441, 0.4984], ["Mg", 0.787, 0.6835, 0.7972], ["Mg", 0.4618, 0.6275, 0.6186], ["O", 0.4168, 0.8938, 0.4958], ["O", 0.4875, 0.5658, 0.2162], ["O", 0.1335, 0.0733, 0.607], ["O", 0.0565, 0.6889, 0.6766], ["N", 0.2343, 0.9251, 0.4335], ["O", 0.3248, 0.3823, 0.3361], ["Si", 0.7684, 0.4088, 0.5359], ["O", 0.886, 0.3686, 0.4067], ["Si", 0.7513, 0.1689, 0.7895], ["O", 0.5033, 0.8235, 0.6268], ["Si", 0.6423, 0.61, 0.2458], ["Mg", 0.9014, 0.1166, 0.2968], ["Si", 0.236, 0.5542, 0.7018], ["O", 0.2231, 0.7629, 0.8114], ["Si", 0.5397, 0.4374, 0.5901], ["O", 0.7017, 0.702, 0.4678], ["Mg", 0.8304, 0.0761, 0.6853], ["Mg", 0.1837, 0.1779, 0.2247], ["O", 0.8684, 0.8344, 0.5399], ["O", 0.0345, 0.929, 0.6844], ["O", 0.6918, 0.9035, 0.7199], ["O", 0.7463, 0.4655, 0.4832], ["O", 0.1289, 0.334, 0.4325], ["O", 0.0515, 0.8102, 0.5917], ["O", 0.3546, 0.5876, 0.5503], ["Si", 0.3742, 0.5701, 0.7995], ["O", 0.7689, 0.4468, 0.6787], ["Si", 0.129, 0.1871, 0.4497], ["O", 0.2674, 0.5611, 0.8442], ["O", 0.5411, 0.1997, 0.6645], ["Si", 0.7058, 0.2749, 0.6838], ["Mg", 0.4128, 0.7189, 0.4949], ["H", 0.4951, 0.6467, 0.1987], ["H", 0.3241, 0.4471, 0.2302], ["H", 0.4597, 0.2876, 0.2288], ["H", 0.4665, 0.0033, 0.2649], ["H", 0.9325, 0.4343, 0.8318], ["H", 0.7322, 0.5148, 0.8768], ["H", 0.5377, 0.515, 0.8377], ["H", 0.1028, 0.7033, 0.92]]}, "definitions": "The barrier for holes is the channel's valence edge less the insulator's, and that for electrons is the insulator's conduction edge less the channel's. By our own rule, the glass's valence edge passes over one filled level for every 20 anions, which in oxides usually puts it 0.2 to 0.7 eV under the highest, and with nitrogen can put it further. Its conduction edge passes over up to as many empty levels that are spread over fewer than ten atoms.", "run_times": ["r²SCAN and HSE06 on the channel in our DFT code, 2 runs (3 to 12 atoms): 22 to 28 s each on 16 vCPUs (AMD EPYC, Intel Xeon).", "melt, quench and vibrations of the glass with PET-MAD, 6 runs (126 atoms): 2,773 to 2,915 s each on 4 vCPUs (AMD EPYC).", "r²SCAN relaxation of the glass in our DFT code, 6 runs (126 atoms): 111 to 414 s each on 16 vCPUs (AMD EPYC).", "levels of the glass in our DFT code, once with HSE06 and twice with dielectric-dependent PBE0, 6 runs (126 atoms): 285 to 457 s each on 16 vCPUs (AMD EPYC).", "melt and quench of the film with PET-MAD, 16 runs (148 atoms): 2,473 to 2,885 s each on 4 vCPUs (AMD EPYC).", "relaxation of the sheet on the film with PET-MAD and D3, 16 runs (184 atoms): 605 to 832 s each on 4 vCPUs (AMD EPYC).", "r²SCAN+rVV10 relaxation of the stack in our DFT code, 16 runs (184 atoms): 73 to 186 s each on 16 vCPUs (AMD EPYC, Intel Xeon)."]}